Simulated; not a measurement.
{"formula": "Ir2TiSi", "space_group": "Cmcm", "property": "plasma frequency and Fermi velocity", "method": {"name": "r²SCAN", "program": "The DFT code and BoltzTraP2 26.3.1", "known_error": "In our tests on 28 metals, its plasma frequencies missed the measured ones by 13% in the median and were mostly too high, most of all in the magnets Fe and FeSn, at 1.7 and 2.6 times the measured."}, "notes": ["BoltzTraP2 interpolated the bands from 1090 irreducible k-points. The sums over the Fermi surface are at 300 K, without spin–orbit coupling. The plasma frequency is Drude's, unscreened. All electrons are taken to have one mean free path λ, which isn't calculated. Correlations that make electrons heavier are left out.", "These are the figures of the magnetic order that is given, and can change much with that order."], "caution": "The crystal's structure or ground state is in some doubt; see the notes after the results.", "structure": {"cell": {"a": 2.935, "b": 10.921, "c": 7.072}, "sites": [["Ir", "8f", 0, 0.129, 0.042], ["Ti", "4c", 0, 0.4737, 0.25], ["Si", "4c", 0, 0.7498, 0.25]], "relaxed_in": "r²SCAN", "starting_structure": "a calculated one from the Alexandria database"}, "values": {"plasma_frequency_eV": 2.94, "rms_fermi_velocity_1e5_m_per_s": 3.77, "resistivity_times_mean_free_path_1e-16_ohm_m2": 22.4, "lowest_plasma_frequency_eV": 1.24, "highest_plasma_frequency_eV": 4.6, "resistivity_times_mean_free_path_along_best_axis_1e-16_ohm_m2": 9.33, "resistivity_times_mean_free_path_along_worst_axis_1e-16_ohm_m2": 95.2}, "ground_state": {"method": "r²SCAN", "program": "dft", "energy_above_hull_meV_per_atom": 65, "magnetic_order": "antiferromagnetic", "kind_of_order_is_decided_in_this_method": false}, "notes_on_the_results": {"notes": ["The plasma frequency is 4.60 eV along a, 1.77 along b and 1.24 along c, with a root mean square of 2.94. On their own k-mesh, these sums have 0.33 states per eV and atom at the Fermi level.", "The resistivity times λ is 9.33 × 10⁻¹⁶ Ω m² along a, 62.2 along b and 95.2 along c, with a harmonic mean of 22.4.", "The remaining notes are on the crystal's structure and ground state.", "The magnetic order is undecided, since the lowest states are too close to rank with confidence. DFT often gives a metal weak moments that the real one lacks, so this one's may not be real."]}, "run_times": {"this_property": ["r²SCAN single point with band energies, 9 runs (16 atoms, 450 k-points, spin-polarised): from 28 s (bands at 72 k-points) to 53 s (bands at 320 k-points) on 16 vCPUs (AMD EPYC), summing to 6.9 min.", "BoltzTraP2, band interpolation and Boltzmann transport, 4 runs (16 atoms, 18 bands): from 5 s (72 irreducible k-points) to 13 s (1,090 irreducible k-points) on 4 vCPUs (AMD EPYC), summing to 30 s.", "Together these used 1.9 vCPU-hours."]}}